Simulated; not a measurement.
{"formula": "La2SnO5", "space_group": "Pbam", "property": "Seebeck coefficient against doping and temperature", "of": {"carriers": "holes"}, "method": {"name": "Boltzmann equation at a constant relaxation time, on r²SCAN's bands with spin–orbit coupling", "program": "The DFT code and BoltzTraP2 26.3.1", "known_error": "In our only tests with gaps over 1 eV in r²SCAN, on three oxides and TiCoSb, whose gaps reach 2.2 eV, it fell short of all 14 measured coefficients, typically by a third. Our checks add no k-points between the lines that a note describes, so a value can occasionally be off by several times what they show, above all where many bands cross near an edge, as in a supercell."}, "notes": ["Each mass is that of one parabolic band with as many holes and the same conductivity or Seebeck coefficient.", "The values without an axis are for grains of all orientations side by side.", "While one sign of carrier conducts, the coefficient depends on how the relaxation time changes with energy, and not on its length. The second set of values has scattering in proportion to the density of states, which in doped crystals missed measurements by more, nearly always falling short, and sometimes had the wrong sign.", "Doping only moves the Fermi level in the static crystal's bands, which is crude at 10²¹ per cm³. Phonon drag and polarons are left out, and whether the crystal can be so doped or so heated isn't calculated.", "The remaining notes are on the crystal's structure and ground state.", "The gap in r²SCAN is typically 20 to 30% too narrow, by our tests."], "caution": "Some of these results are doubtful; see the notes after them.", "structure": {"cell": {"a": 6.606, "b": 9.72, "c": 3.393}, "sites": [["La", "4g", 0.0582, 0.3322, 0], ["Sn", "2b", 0, 0, 0.5], ["O", "2d", 0, 0.5, 0.5], ["O", "4g", 0.1692, 0.0732, 0], ["O", "4h", 0.1455, 0.8111, 0.5]], "relaxed_in": "r²SCAN", "starting_structure": "a calculated one from the Open Quantum Materials Database"}, "values": {"net_doping_per_cm3": [1e+18, 1e+19, 1e+20, 1e+21], "seebeck_coefficient_microvolt_per_K": {"300 K": [649, 451, 256, 93], "600 K": [740, 542, 345, 160], "900 K": [787, 589, 391, 198]}, "seebeck_coefficient_with_scattering_by_density_of_states_microvolt_per_K": {"300 K": [599, 401, 208, 39], "600 K": [683, 485, 288, 104], "900 K": [738, 540, 342, 153]}, "seebeck_coefficient_by_axis_microvolt_per_K": {"a": {"300 K": [643, 445, 250, 79], "600 K": [722, 524, 327, 139], "900 K": [765, 566, 368, 174]}, "b": {"300 K": [650, 452, 257, 90], "600 K": [726, 528, 330, 138], "900 K": [766, 567, 369, 173]}, "c": {"300 K": [662, 464, 272, 123], "600 K": [780, 582, 386, 204], "900 K": [827, 629, 431, 236]}}, "conductivity_over_relaxation_time_1e18_per_ohm_m_s": {"300 K": [0.012, 0.12, 1.2, 9.7], "600 K": [0.0089, 0.089, 0.88, 7.5], "900 K": [0.0067, 0.067, 0.66, 5.9]}, "conductivity_over_relaxation_time_by_axis_1e18_per_ohm_m_s": {"a": {"300 K": [0.022, 0.22, 2.2, 16], "600 K": [0.015, 0.15, 1.4, 11], "900 K": [0.01, 0.1, 0.98, 8.3]}, "b": {"300 K": [0.0063, 0.062, 0.61, 5.0], "600 K": [0.0043, 0.043, 0.42, 3.5], "900 K": [0.003, 0.03, 0.29, 2.5]}, "c": {"300 K": [0.0088, 0.088, 0.86, 7.9], "600 K": [0.0079, 0.079, 0.78, 7.5], "900 K": [0.0072, 0.072, 0.71, 6.9]}}, "fermi_level_below_the_valence_band_top_eV": {"300 K": [-0.13, -0.07, -0.01, 0.09], "600 K": [-0.33, -0.21, -0.09, 0.05], "900 K": [-0.55, -0.37, -0.19, 0.0]}, "conductivity_mass_in_electron_masses": {"300 K": [2.3, 2.3, 2.3, 2.9], "600 K": [3.2, 3.2, 3.2, 3.8], "900 K": [4.2, 4.2, 4.3, 4.8]}, "seebeck_mass_in_electron_masses": {"300 K": [3.3, 3.3, 3.3, 3.3], "600 K": [3.4, 3.4, 3.4, 3.4], "900 K": [3.2, 3.2, 3.2, 3.1]}, "highest_power_factor_over_relaxation_time_1e10_W_per_m_K2_s": {"300 K": 10, "600 K": 19, "900 K": 23}, "doping_at_that_power_factor_per_cm3": {"300 K": 4e+20, "600 K": 9e+20, "900 K": 1e+21}, "seebeck_coefficient_at_that_power_factor_microvolt_per_K": {"300 K": 158, "600 K": 172, "900 K": 198}, "gap_of_these_bands_eV": 2.83}, "ground_state": {"method": "r²SCAN", "program": "dft", "energy_above_hull_meV_per_atom": 80, "magnetic_order": "none"}, "notes_on_the_results": {"notes": ["The bands have a gap of 2.83 eV, against a gap of 2.83 eV without spin–orbit coupling. r²SCAN puts empty f bands too low and filled ones too high, so these results would be unreliable if the narrow f bands of La lay near a band edge, which this calculation doesn't tell.", "Within 0.3 eV of their top, the valence bands have maxima at a point near k = (0, 0, 0.11) (2 valleys) and at the zone-boundary point k = (0.5, 0.5, 0) (one valley, 0.16 eV lower). Here k is in the reciprocal axes of the conventional cell. Valleys with a barrier of under 15 meV between them count as one. Where two bands cross, the interpolation can make the crossing look like a valley.", "The sums count the calculated bands' states within 1.2 eV of the band edges, with BoltzTraP2's limit on the Fermi function's argument (fd._FD_XMAX) set to 60. For the second set, our script finds the mean squared velocity at each energy in bins of 0.005 meV, on up to eight randomly shifted k-meshes.", "BoltzTraP2 interpolated the bands from 549 k-points that symmetry leaves distinct, and misses further points near the edges by about 1 meV. The crystal's lattice planes lie up to 9.7 Å apart, so each k-point near a band edge was put on a line of 16 across the zone, at right angles to those planes. As a check, the sums were repeated with lines of half as many, and with a Fourier series that is smoother from one line to the next, each time with other random shifts. That changes the given tables of Seebeck coefficients and conductivities by 3% or less, with a coefficient's size taken as at least 86 μV/K and at most 500.", "The highest power factor is sought among the dopings of 10¹⁷ to 10²¹ per cm³ that give the coefficient the carriers' own sign, and leave the Fermi level within 0.5 eV of the gap. At 900 K it is still rising at one of those limits."]}, "run_times": {"this_property": ["r²SCAN+SOC single point with band energies, 3 runs (16 atoms, 48 k-points): from 19 s (bands at 80 k-points) to 25 s (bands at 27 k-points) on 16 vCPUs, summing to 65 s.", "r²SCAN+SOC single point with band energies, 2 runs (16 atoms, 48 k-points): 51 s (bands at 215 k-points) and 3.3 min (bands at 216 k-points) on 16 vCPUs (Intel Xeon).", "BoltzTraP2, band interpolation and Boltzmann transport, 3 runs (16 atoms, 12 bands): from 14 s (299 irreducible k-points) to 22 s (549 irreducible k-points) on 4 vCPUs (AMD EPYC), summing to 56 s.", "BoltzTraP2, band interpolation and search for valleys (16 atoms, 12 bands, 124 irreducible k-points): 2 s on 4 vCPUs (Intel Xeon).", "Together these used 87 vCPU-minutes."]}}